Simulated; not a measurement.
{"title": "A matched pair for the selective deposition of Ru: Ru(tmm)(CO)₃, with no inhibitor, on Ru(0001) and on HfO₂", "precursor": "Ru(tmm)(CO)₃ [tricarbonyl(trimethylenemethane)ruthenium]", "co-reactant": "H₂ [hydrogen]", "series": ["Selective deposition: each precursor, with no inhibitor, on two surfaces. The first is bare Ru(0001), and the second is amorphous HfO₂ with 6.7 OH per nm²", "Selective deposition: Ru(tmm)(CO)₃ [tricarbonyl(trimethylenemethane)ruthenium], with no inhibitor, on two surfaces. The first is bare Ru(0001), and the second is each member in turn"], "method": "Plane-wave PAW DFT, on periodic slabs. Learned potentials quenched any glass and proposed the poses and paths, and r²SCAN+rVV10 refined the lowest, so it gives the structures, bond lengths and charges. The other functionals' energies are single points on those structures, with hybrids only where the slab has a gap. A lower pose or path may exist, and only a few sorts of first reaction were searched.", "known_errors": "Such calculations failed our test of whether they predict a measured selectivity. A kinetic rule, which we fixed beforehand, turned their energies into a call of growth on one surface, on the other, or with no selectivity. It was right for 22 of 50 published cases (44%), where always saying “no selectivity” is right for 25. Of the 25 selective cases it got 6 and had 3 backwards, and it called 9 of the other 25 selective. Where all the functionals agreed it was right for 19 of 38. On 24 further cases it got 11, as does that same guess. This tests the slabs, the energies and that rule together, and says nothing of any one energy's accuracy. The simpler comparisons of rates that are given here weren't tested themselves, and neither they nor the methods' agreement should be read as a forecast of whether or where a film grows. Each surface is one small, ideal patch, which is taken to stay as it is. A rate is that of the most reactive site that was found, however scarce, so a face with few such sites can seem as reactive as one with many. Steps, grain boundaries, dirt, later reactions, the precursor's decomposition in the gas and the growth of nuclei are left out, so a ratio of first steps' rates isn't a film's selectivity. This method's transition states missed our check against measurements: r²SCAN+rVV10 put 18 of 19, mostly of small molecules on silicon and metals, lower against the gas than experiments do, and was off by 0.38 eV on average (76% of their mean size, or 3.7 decades in a rate at 250 °C), and rev-vdW-DF2 by 0.30 eV (59%). A second check judged r²SCAN+rVV10's mean errors by pass marks that we fixed beforehand. Its measurements are mostly of small molecules, and its desorptions mostly of weakly bound ones, near 200 K. The 55 free-energy barriers to desorption from metals were 22% off, mostly too high, which passes, but is no better than guessing one value for all (rev-vdW-DF2 was 30% off, mostly too low, and misses). Without Au and Ag r²SCAN+rVV10's error is 32%, which would miss. The 31 on bare oxides and graphite were 18% off, which passes (rev-vdW-DF2 was 29% off, and misses). The 20 prefactors of desorption were 1.5 decades off, mostly too high, which only just passes, but is no better than guessing one value for all. The 16 free-energy barriers to a first reaction on metals were 26% off, mostly too low, which misses (rev-vdW-DF2 was 26% off, mostly too low, and misses). The 14 free-energy barriers to a layer's decomposition on metals were 51% off, mostly too high, which misses, and is no better than guessing one value for all (rev-vdW-DF2 was 50% off, and misses). The worst was four times too high, in a perfect layer that left its fragments no free site, and 3 more layers gave no value. The 10 chances that a precursor reacts at a collision were 4.2 decades off, too high in 8, which misses, and is no better than guessing one value for all (rev-vdW-DF2 was 4.0 decades off, too high in 8, and misses). About half of those references are our estimates from the dose that saturates a face, whereas the calculation is for its best site. The 12 chances that H₂ or CH₄ reacts at a collision with a metal were 1.6 decades off, too high in 12, which passes (rev-vdW-DF2 was 1.0 decades off, too high in 10, and passes). The 43 full layers' densities were 27% off, which misses. On metals the outcome was right for 42 of 43 molecules that react on heating, and 18 of 27 that leave whole, which misses. Another 5 of its slowest cases hadn't ended. No rate was checked for a precursor of Mo, Ru or Hf, on a native oxide, or for any precursor on a layer.", "definitions": "Energies are electronic ones, in eV, with no zero-point term. A binding energy, a top and a reaction energy count from the surface and the molecule apart, and are negative where they lie lower. A reaction's top is its highest saddle, or what stands in for one, and its products may lie higher still. Its barrier is that top above the whole molecule's bound state, as it's given. No barrier was searched between that state and the gas or a path's start, so the desorption barrier is taken as the binding's size. A reaction's values are those of the site where its path was followed, and its product may lie lower at another. A table of the fastest reaction's rates takes each method's own fastest at each temperature. A star marks what is bound to the surface, and ·H a molecule or ligand that has taken up a hydrogen.", "rates": {"about": "Rates are by transition-state theory, from each named method's energies on r²SCAN+rVV10's structures, with a value for each temperature. The spread is the range of the methods' logarithms. rev-vdW-DF2 and optB88-vdW are close kin, so their agreement shows little. Gases are ideal, with their translation, rigid rotation, symmetry number and spin. Calculated vibrations are r²SCAN+rVV10's harmonic ones, of the whole molecule and of the surface's light atoms that it engages. A small imaginary one counts as real, and any under 50 cm⁻¹ is raised to that. Estimated vibrations come from a rule of ours, which turns a gas's rigid motions into soft vibrations and is fitted to calculated ones, so their prefactors are only typical ones. On 919 calculated states, most of them outside that fit, it misses the free energy's thermal part by 12% on average (about 13-fold in a rate at 280 °C), and by far more with bulky ligands, so it's shifted to match a like calculated state where there is one. Where H₂ meets a precursor's fragment, the estimate for a top or an added product is instead the median of the like calculated ones, which misses those by 7% on average. Every site is taken to cover 0.2 nm², to match the calculated one, to ignore its neighbours and to trap each molecule that strikes it while it's empty. Desorption follows from that by detailed balance. “At once” marks a constant over kT/h, about 10¹³ s⁻¹, where this theory fails and no spread is given. A reaction's rate is how fast an unreacted site is converted for good, if that were its only reaction. A product can fall back until its by-product leaves, or until a further step uses it up, which is assumed to take a second. Only the time that a site spends unreacted is counted, so a rate can exceed that step's. An H atom that splits off an arriving molecule on a metal is assumed not to return. The rate includes the wait for a molecule, so it can't exceed the collisions, and methods that all reach that limit may still differ on the barrier. Tunnelling, other conformers and a weakly bound molecule's free gliding are left out, so the spread isn't the whole error. These are single steps on an ideal face, and not rates of growth.", "celsius": [150, 250, 350], "pressures_Pa": {"precursor": 10, "co-reactant": 100}}, "surfaces": {"Ru(0001)": {"is": "bare Ru(0001)", "work_function_eV": {"r²SCAN+rVV10": 5.15}}, "HfO₂": {"is": "amorphous HfO₂ with 6.7 OH per nm²", "note": "This is one patch of 1.2 nm² of one glass, whose sites differ from each other and from other patches'.", "slab's_band_edges_from_the_vacuum_eV": {"r²SCAN+rVV10": {"highest_filled": -5.69, "lowest_empty": -1.4}, "HSE06-D3(BJ)": {"highest_filled": -6.39, "lowest_empty": -1.07}}}}, "precursor_on_the_clean_surfaces": {"Ru(0001)": {"cell": "1.01 nm², 64 atoms before the gas, 3×3 k-points and 540 eV", "doubts": ["Some of these results are doubtful; see the notes after them."], "whole_molecule": {"held_by": "10 bonds between its C and the face's Ru, 3 bonds between its Ru and the face's Ru and 1 bond between its O and the face's Ru", "shortest_distances_Å": {"its C to the face's Ru": 2.0, "its Ru to the face's Ru": 2.66, "its O to the face's Ru": 2.19}, "its_most_stretched_bond": "Ru–C, by 61%", "bader_charge_of_the_bound_molecule_e": -1.39, "binding_energy_eV": {"r²SCAN+rVV10": -4.17, "rev-vdW-DF2": -3.54, "optB88-vdW": -3.2, "spread": "0.97 eV (23%)"}, "vibrations": "calculated", "desorption": {"log10_prefactor_per_second_at_250_C": 18.9, "log10_rate_constant_per_second": {"r²SCAN+rVV10": [-32.3, -22.5, -15.8], "rev-vdW-DF2": [-24.7, -16.3, -10.7], "optB88-vdW": [-20.7, -13.1, -8.0], "spread": [11.6, 9.4, 7.8]}}}, "fastest_reaction_by_r²SCAN+rVV10_at_250_C": {"equation": "Ru(tmm)(CO)₃ → C₇H₅O₃Ru* + H*, by C–H scission", "doubts": ["Its top is the highest structure on the lowest way through all that DFT's search calculated, and may be no true saddle.", "Some of these results are doubtful; see the notes after them."], "sort": "scission of one of its C–H bonds", "lengths_at_its_top_Å": {"C–H, parting": 1.57}, "bader_charge_of_the_gas's_atoms_at_its_end_e": -1.74, "barrier_eV": {"r²SCAN+rVV10": 0.26, "rev-vdW-DF2": 0.26, "optB88-vdW": 0.31, "spread": "0.05 eV (19%)"}, "top_eV": {"r²SCAN+rVV10": -3.91, "rev-vdW-DF2": -3.27, "optB88-vdW": -2.89, "spread": "1.02 eV (26%)"}, "vibrations": "calculated", "log10_prefactor_per_second_at_250_C": 13.1, "notes_on_the_results": {"doubts": ["An approximate top stands in for its transition state, so its rate is rough."]}}, "other_reactions": [{"equation": "Ru(tmm)(CO)₃ → Ru(tmm)(CO)₂* + CO*", "doubts": ["Some of these results are doubtful; see the notes after them."], "r²SCAN+rVV10": {"top_eV": -3.94}, "notes_on_the_results": {"doubts": ["At 250 °C its product mostly falls back.", "Its top has no imaginary vibration among the atoms that were moved, so it's very flat, or needs more of the face to move.", "Its reaction energy is that of a lower form of the product, to which no way was calculated."]}}], "notes_on_the_results": {"doubts": ["The bound molecule has a bond far longer than in the gas (Ru–C, by 61%), so it's only loosely called whole. Its binding, and the barriers that count from it, are those of a molecule that has already opened or partly come apart."]}}}, "co_reactant_on_the_clean_surface": {"Ru(0001)": {"cell": "1.01 nm², 64 atoms before the gas, 3×3 k-points and 510 eV", "doubts": ["Some of these results are doubtful; see the notes after them."], "whole_molecule": {"held_by": "2 bonds between its H and the face's Ru", "shortest_distances_Å": {"its H to the face's Ru": 1.7}, "its_most_stretched_bond": "H–H, by 28%", "bader_charge_of_the_bound_molecule_e": -0.07, "binding_energy_eV": {"r²SCAN+rVV10": -0.68, "rev-vdW-DF2": -0.51, "optB88-vdW": -0.43, "spread": "0.25 eV (37%)"}, "vibrations": "calculated", "desorption": {"log10_prefactor_per_second_at_250_C": 14.7, "log10_rate_constant_per_second": {"r²SCAN+rVV10": [7.1, 8.5, 9.5], "rev-vdW-DF2": [9.1, 10.2, 10.9], "optB88-vdW": [10.1, 11.0, 11.6], "spread": [3.0, 2.5, 2.1]}}}, "fastest_reaction_by_r²SCAN+rVV10_at_250_C": {"equation": "H₂ → H* + H*", "doubts": ["Some of these results are doubtful; see the notes after them."], "sort": "scission of its H–H bond", "lengths_at_its_top_Å": {"H–H, parting": 1.17}, "bader_charge_of_the_gas's_atoms_at_its_end_e": -0.56, "barrier_eV": {"r²SCAN+rVV10": 0.02, "rev-vdW-DF2": 0.03, "optB88-vdW": 0.04, "spread": "0.02 eV"}, "top_eV": {"r²SCAN+rVV10": -0.66, "rev-vdW-DF2": -0.48, "optB88-vdW": -0.38, "spread": "0.28 eV (42%)"}, "reaction_energy_eV": {"r²SCAN+rVV10": -1.38, "rev-vdW-DF2": -1.17, "optB88-vdW": -1.04, "spread": "0.34 eV (25%)"}, "vibrations": "calculated", "notes_on_the_results": {"doubts": ["By r²SCAN+rVV10 at 250 °C its H could return within a second, so its rate holds only if that H is carried off."]}}, "log10_rate_of_the_fastest_reaction_per_site_per_second": {"r²SCAN+rVV10": [6.3, 6.2, 6.2], "rev-vdW-DF2": [6.3, 6.2, 6.2], "optB88-vdW": [6.3, 6.2, 6.2], "spread": [0.0, 0.0, 0.0]}, "notes_on_the_results": {"doubts": ["The bound molecule has a bond far longer than in the gas (H–H, by 28%), so it's only loosely called whole."]}}}, "co_reactant_on_what_the_precursor_leaves_at_250_C": {"HfO₂": {"the_fragment": "It's the product of Ru(tmm)(CO)₃ → Ru(tmm)(CO)₂* + CO. The fragment is taken as given. By r²SCAN+rVV10 at 250 °C and 10 Pa it forms at 10^-7.9 s⁻¹ for each site. An atom that is called the face's may be the fragment's.", "cell": "1.19 nm², 120 atoms before the gas, 1×1 k-points and 540 eV", "whole_molecule": {"held_by": "no bond or hydrogen bond, going by distances", "shortest_distances_Å": {"its H to the face's H": 2.11}, "bader_charge_of_the_bound_molecule_e": 0.0, "binding_energy_eV": {"r²SCAN+rVV10": -0.15, "rev-vdW-DF2": -0.18, "optB88-vdW": -0.22, "HSE06-D3(BJ)": -0.21, "ωB97M-V": -0.17, "spread": "0.07 eV (47%)"}, "vibrations": "calculated", "desorption": {"log10_prefactor_per_second_at_250_C": 13.5, "log10_rate_constant_per_second": {"r²SCAN+rVV10": [12.8, 12.9, 13.0], "rev-vdW-DF2": [12.5, 12.7, 12.8], "optB88-vdW": [12.0, 12.3, 12.5], "HSE06-D3(BJ)": [12.1, 12.4, 12.6], "ωB97M-V": [12.6, 12.8, 12.9], "spread": [0.8, 0.6, 0.5]}}}, "fastest_reaction_by_r²SCAN+rVV10_at_250_C": {"equation": "Ru(tmm)(CO)₂* + H₂ → Ru(tmm)(CO)₂(H₂), which leaves the face", "sort": "displacement of the whole fragment from the face", "lengths_at_its_top_Å": {"Ru–O, parting": 3.02, "Ru–H, forming": 2.62}, "barrier_eV": {"r²SCAN+rVV10": 0.73, "rev-vdW-DF2": 0.68, "optB88-vdW": 0.68, "HSE06-D3(BJ)": 0.71, "ωB97M-V": 0.67, "spread": "0.06 eV (8%)"}, "top_eV": {"r²SCAN+rVV10": 0.57, "rev-vdW-DF2": 0.5, "optB88-vdW": 0.46, "HSE06-D3(BJ)": 0.5, "ωB97M-V": 0.5, "spread": "0.11 eV (19%)"}, "reaction_energy_with_the_by_product_in_the_gas_eV": {"r²SCAN+rVV10": 0.67, "rev-vdW-DF2": 0.43, "optB88-vdW": 0.68, "HSE06-D3(BJ)": 0.61, "ωB97M-V": 0.51, "spread": "0.25 eV (37%)"}, "desorption_barrier_of_the_by_product_eV": {"r²SCAN+rVV10": 0.8, "rev-vdW-DF2": 0.64, "optB88-vdW": 0.87, "HSE06-D3(BJ)": 0.91, "ωB97M-V": 0.81, "spread": "0.27 eV (34%)"}, "vibrations": "calculated", "log10_prefactor_per_second_at_250_C": 12.9}, "log10_rate_of_the_fastest_reaction_per_site_per_second": {"r²SCAN+rVV10": [-2.3, -0.8, 0.2], "rev-vdW-DF2": [-1.5, -0.2, 0.7], "optB88-vdW": [-1.0, 0.2, 1.0], "HSE06-D3(BJ)": [-1.4, -0.1, 0.8], "ωB97M-V": [-1.4, -0.1, 0.8], "spread": [1.3, 1.0, 0.8]}, "other_reactions": [{"equation": "Ru(tmm)(CO)₂* + H₂ → RuH(CO)₂(tmm·H)*, and then RuC₆H₈O₂ leaves to the gas", "doubts": ["Its top is the highest structure on the lowest way through all that DFT's search calculated, and may be no true saddle.", "Some of these results are doubtful; see the notes after them."], "r²SCAN+rVV10": {"top_eV": 0.57, "reaction_energy_with_the_by_product_in_the_gas_eV": 0.25}, "notes_on_the_results": {"doubts": ["A stretch of that way, between two like minima, has no located saddle, and a higher one may lie there.", "Its by-product was taken away and the rest relaxed. A short scan of any bond that held it met nothing harder than the reaction itself, but no saddle was searched for, so the rate is an upper limit.", "Its reaction energy is that of a lower form of the product, to which no way was calculated."]}}, {"equation": "Ru(tmm)(CO)₂* + H₂ → Ru(tmm)(CO)(H₂)* + CO", "r²SCAN+rVV10": {"top_eV": 1.75, "reaction_energy_with_the_by_product_in_the_gas_eV": 1.4}}]}}, "comparison": {"about": "These are calculated steps on ideal slabs, and no forecast of whether or where a film grows, even where the methods agree. A rule that we built on such steps called 22 of 50 published cases of selective deposition rightly (44%), where always saying “no selectivity” gets 25. What follows comes from the same states as the rates above. The precursor's uptake is how often an empty site gains it for at least a second. Where the bound molecule stays that long, every collision is assumed to count, less any that a calculated saddle before that state turns back. Otherwise it's the collisions times the chance of its likeliest reaction that leaves its central atom there. It has a range where a product can fall back or carry that atom off, or where the whole molecule, if it ignored its neighbours, would fill most sites but leaves within a second, as the further step that uses that state up takes a second or no time. Where r²SCAN+rVV10 has a by-product leave within that second, its calculated exit is the further step, and gives no range.", "log10_of_the_precursor's_uptake_on_Ru(0001)_over_that_on_HfO₂": {"r²SCAN+rVV10": ["10.0 to 11.7", "9.2 to 12.1", "8.6 to 10.8"], "rev-vdW-DF2": ["12.8 to 15.3", "11.4 to 13.8", "10.5 to 12.3"], "optB88-vdW": ["9.5 to 11.4", "8.8 to 10.8", "8.3 to 9.8"], "spread": [3.9, 3.0, 2.5]}, "at_250_C": "By r²SCAN+rVV10, on Ru(0001) the precursor binds by 4.2 eV and stays, and is assumed to be taken up at every collision, which is an upper limit, as any barrier on its way in is left out. On Ru(0001) its bound state already has a bond far longer than in the gas, and so is partly reacted. On HfO₂ the precursor is taken up by reacting (Ru(tmm)(CO)₃ → Ru(tmm)(CO)₂* + CO), at about 10^-8 s⁻¹, or at about 10^-5 s⁻¹ if the product of another path (O–H* + Ru(tmm)(CO)₃ → O–Ru(CO)₃(tmm·H)*), which can fall back, is used up at once. Its calculated uptake is at least tenfold faster on Ru(0001) by all 3 methods."}}